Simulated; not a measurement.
{"formula": "MgHgS2", "space_group": "P-4m2", "property": "phonon spectrum", "method": {"name": "harmonic phonons by finite displacements in r²SCAN", "program": "The DFT code for the forces and phonopy 4.13 for the interpolation, with our own scripts for the force constants and sums", "known_error": "In our tests of r²SCAN on insulators without moments, the highest optical frequency at Γ, without any longitudinal shift, was typically 1.3% from the measured one (91 crystals) and the entropy at 298 K 1.2% (62), with nine in ten within about 6 and 4%, but one soft polar mode was 30% too low."}, "notes": ["The force constants are from frozen waves at 10 distinct wavevectors, on a superlattice that is at least 16 Å across.", "The LO–TO splitting is from Born charges and ε∞ found by perturbation theory with r²SCAN.", "The optical frequencies at Γ are without the shift of the longitudinal modes.", "The sums over the modes are given whether or not the crystal survives to each temperature, and leave out anharmonicity and thermal expansion.", "An instability between the calculated wavevectors could be missed, as could a weak one to a uniform strain.", "The Debye temperature is that of a Debye spectrum with the same mean frequency, and can lie far from the usual one, which rests on the sound waves.", "The dispersion's lines are in the reciprocal axes of the conventional cell, and run from Γ up to the wave that doubles the primitive cell. A point with * is interpolated, which is least sure for the lowest branches, and can make a real mode imaginary. At ζ = 0 the longitudinal modes have their shift for that direction.", "The values leave out spin–orbit coupling.", "The remaining notes are on the crystal's structure and ground state.", "The gap in r²SCAN is typically 20 to 30% too narrow, by our tests."], "values": {"has_imaginary_modes": false, "highest_frequency_cm-1": 382, "optical_frequencies_at_gamma_cm-1": [53, 53, 156, 223, 223, 279, 310, 347, 347], "highest_longitudinal_frequency_at_gamma_cm-1": 382, "frequencies_at_zone_boundary_cm-1": {"M": [21, 46, 46, 122, 214, 214, 254, 282, 285, 324, 327, 327], "R": [23, 31, 45, 76, 160, 192, 216, 275, 285, 321, 333, 345], "Z": [26, 26, 72, 87, 87, 173, 219, 219, 268, 345, 345, 376], "X": [26, 48, 65, 82, 170, 204, 219, 262, 276, 332, 341, 343], "A": [30, 59, 59, 138, 214, 214, 264, 273, 280, 321, 321, 331]}, "dispersion_cm-1": {"(ζ, 0, 0)": {"ζ = 0": [0, 0, 0, 53, 63, 156, 223, 258, 279, 310, 347, 382], "ζ = 1/8*": [8, 23, 34, 58, 88, 160, 223, 262, 278, 310, 346, 379], "ζ = 1/4*": [16, 40, 52, 68, 133, 171, 222, 269, 274, 311, 345, 369], "ζ = 3/8*": [23, 46, 62, 78, 162, 190, 220, 267, 275, 320, 344, 354], "ζ = 1/2": [26, 48, 65, 82, 170, 204, 219, 262, 276, 332, 341, 343]}, "(ζ, ζ, 0)": {"ζ = 0": [0, 0, 0, 53, 63, 156, 223, 258, 279, 310, 347, 382], "ζ = 1/8*": [18, 23, 40, 81, 96, 163, 230, 261, 277, 308, 344, 378], "ζ = 1/4": [30, 42, 50, 120, 158, 182, 244, 268, 273, 306, 338, 368], "ζ = 3/8*": [27, 48, 49, 127, 202, 205, 252, 269, 280, 315, 332, 347], "ζ = 1/2": [21, 46, 46, 122, 214, 214, 254, 282, 285, 324, 327, 327]}, "(0, 0, ζ)": {"ζ = 0": [0, 0, 0, 53, 53, 174, 223, 223, 279, 347, 347, 374], "ζ = 1/8*": [12, 12, 28, 57, 57, 174, 223, 223, 278, 346, 346, 374], "ζ = 1/4*": [21, 21, 51, 68, 68, 174, 222, 222, 274, 346, 346, 375], "ζ = 3/8*": [25, 25, 66, 82, 82, 174, 220, 220, 270, 345, 345, 376], "ζ = 1/2": [26, 26, 72, 87, 87, 173, 219, 219, 268, 345, 345, 376]}}, "density_of_states": {"bin_width_cm-1": 20, "percent_of_modes": [1, 12, 12, 2, 3, 2, 4, 2, 5, 5, 4, 5, 5, 13, 1, 4, 8, 10, 3, 0]}, "mean_frequency_cm-1": 196, "mean_frequency_by_element_cm-1": {"Mg": 254, "Hg": 56, "S": 238}, "debye_temperature_of_the_mean_frequency_K": 377, "widest_gap_cm-1": 21, "branch_groups": [{"branches": 9, "range_cm-1": [0, 285], "kinetic_energy_percent": {"S": 52, "Hg": 33, "Mg": 15}}, {"branches": 3, "range_cm-1": [306, 382], "kinetic_energy_percent": {"Mg": 56, "S": 44}}], "zero_point_energy_meV_per_atom": 36.5, "vibrational_free_energy_meV_per_atom": {"50 K": 35, "100 K": 30, "200 K": 9, "298 K": -22, "600 K": -159, "1000 K": -400}, "vibrational_entropy_J_per_K_mol_atoms": {"50 K": 6.8, "100 K": 14.0, "200 K": 26.0, "298 K": 34.6, "600 K": 51.2, "1000 K": 63.7}, "isochoric_heat_capacity_J_per_K_mol_atoms": {"50 K": 7.6, "100 K": 13.7, "200 K": 20.4, "298 K": 22.7, "600 K": 24.3, "1000 K": 24.7}, "isochoric_specific_heat_at_298_K_J_per_g_K": 0.314, "mean_on_site_force_constant_N_per_m": {"Mg": 107, "Hg": 70, "S": 119}, "rms_displacement_along_one_axis_at_298_K_Å": {"Mg": 0.13, "Hg": 0.17, "S": 0.127}, "rms_displacement_along_one_axis_at_0_K_Å": {"Mg": 0.061, "Hg": 0.046, "S": 0.055}, "rms_displacement_by_axis_at_298_K_Å": {"Mg": {"c": 0.135, "perpendicular to c": 0.127}, "Hg": {"c": 0.174, "perpendicular to c": 0.168}, "S": {"c": 0.129, "perpendicular to c": 0.126}}}, "structure": {"cell": {"a": 4.121, "c": 5.711}, "sites": [["Mg", "1a", 0, 0, 0], ["Hg", "1c", 0.5, 0.5, 0.5], ["S", "2g", 0, 0.5, 0.233]], "relaxed_in": "r²SCAN", "starting_structure": "a calculated one, made by putting other elements into a structure from the Materials Project or the Crystallography Open Database and relaxing it with the learned potential PET-OMat"}, "ground_state": {"method": "r²SCAN", "program": "dft", "energy_above_hull_meV_per_atom": 37, "magnetic_order": "none"}, "notes_on_the_results": {"notes": ["The zone's boundary is listed only where a wave doubles the cell. The softest mode there has 94% of its kinetic energy on Hg, and moves the atoms mostly along c. Hg moves furthest."]}, "run_times": {"this_property": ["r²SCAN single point, 21 runs: from 10 s (4 atoms, 256 k-points) to 26 s (8 atoms, 128 k-points) on 4 vCPUs (AMD EPYC), summing to 7.1 min.", "r²SCAN single point, 21 runs (16 atoms, 64 k-points): 10 to 14 s each on 16 vCPUs (AMD EPYC), summing to 4.0 min.", "r²SCAN DFPT permittivity and Born charges with their ground state (4 atoms, 150 k-points, 700-point k-mesh for the density and further k-points of its own for the field's response): 56 s on 4 vCPUs (Intel Xeon Platinum 8488C).", "phonopy, phonon spectrum and thermal properties from given force constants (4 atoms): 2 s on 4 vCPUs (AMD EPYC).", "phonopy, phonon density of states from given force constants (4 atoms): 1 s on 4 vCPUs (AMD EPYC).", "phonopy, phonon dispersion from given force constants (4 atoms): 2 s on 4 vCPUs (AMD EPYC).", "Together these used 96 vCPU-minutes."]}}